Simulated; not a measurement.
{"material": "amorphous Nb₆₀Hf₃₃Te₇ oxide", "family": "optical oxide films and glasses", "design": {"base": "Nb", "second": "Hf", "second_percent": 33, "third": "Te", "third_percent": 7, "fourth": null, "fourth_percent": 0}, "nominal_atomic_percent": {"Hf": 10.0, "Nb": 18.18, "O": 69.7, "Te": 2.12}, "method": "The learned potential PET-MAD-S 1.6 cooled 6 melts of about 99 atoms (starting temperature 3600 to 4400 K) at 80 to 97 K/ps, with its pressure corrected to DFT's, to 45% of their starting temperature, and then to 300 K in a few ps. r²SCAN+rVV10 then relaxed each glass's atoms and volume at 0 K. Springs kept the hot anions from pairing. So fast a quench leaves more disorder than a real glass has, and the composition may really crystallise or unmix. VASP then calculated the cells in r²SCAN+rVV10 at one k-point, without spin. A cell counts as relaxed if no force is over 0.15 eV/Å. A learned potential proposes how the ions follow a strain or a field, and directions in which it slides are pinned. That can leave one cell's modulus a fifth too high. The moduli are Voigt's averages, an upper bound. Neighbours are counted within 1.32 times the cation's usual distance to its three nearest anions, and their means are over the cations. The mean bond length averages each kind of bond's median. The formation energy is from the elements' crystals and molecules, whose runs had their own cutoff and k-meshes, with no correction. The electrons' responses are plain r²SCAN's. The spectrum is of independent electrons on a finer mesh, with the empty bands raised by HSE06's shift. Tauc's line is fitted where α is 30,000 to 200,000 per cm, and no gap is given where it ends well below the cells' lowest transitions. The index is at 633 nm, from ε∞ in a finite field, with that spectrum's dispersion.", "check_against_measurements": {"summary": "Against measurements on dense films and bulk glasses of oxides and oxynitrides, this method's mean error, and its root-mean-square error in a change, were: density 1% low and 5% (45 cases); Young's modulus 18% low and 21% (29 cases); index 1% high and 3% (34 cases); dielectric constant κ 3% low and 37% (76 cases); Tauc gap 13% low and 23% (31 cases, and 1 with no value). Over amorphous materials of all sorts, they were 1% high and 2% for 50 bond lengths, and 1% high and 13% for 53 coordination numbers. No formation energy or thermal conductivity was compared.", "properties": {"density": {"bar": "met", "least_change_taken_as_resolved": "12%"}, "Young's modulus": {"bar": "missed, with an error in a change of 21% (23% among films), against a bar of 11% and 64% for predicting no change", "least_change_taken_as_resolved": "26%"}, "refractive index": {"bar": "missed, with an error in a change of 4.1% among films, against a bar of 3.5% and 19% for predicting no change", "least_change_taken_as_resolved": "7%"}, "dielectric constant κ": {"bar": "missed, with an error in a change of 37% (45% among films), against a bar of 15% and 90% for predicting no change", "least_change_taken_as_resolved": "57%"}, "Tauc gap": {"bar": "missed, with an error in a change of 23%, against a bar of 9% and 39% for predicting no change", "least_change_taken_as_resolved": "26%"}, "mean bond length": {"bar": "missed, with an error in a change of 2.7% among films, against a bar of 2% and 22% for predicting no change", "least_change_taken_as_resolved": "4%"}, "mean coordination number": {"bar": "missed, with an error in a change of 13% (15% among films), against a bar of 10% and 69% for predicting no change", "least_change_taken_as_resolved": "17%"}}}, "density_g_per_cm3": {"mean": 5.909, "standard_error": 0.052, "cells": 6}, "youngs_modulus_gpa": {"mean": 88.613, "standard_error": 6.587, "cells": 6}, "refractive_index": {"mean": 2.159, "standard_error": 0.02, "cells": 4}, "static_dielectric_constant": {"mean": 21.452, "standard_error": 1.181, "cells": 4}, "tauc_gap_ev": {"mean": 4.213, "standard_error": 0.045, "cells": 4}, "mean_coordination": {"mean": 5.783, "standard_error": 0.063, "cells": 6}, "mean_bond_length_angstrom": {"mean": 2.015, "standard_error": 0.008, "cells": 6}, "formation_energy_ev_per_atom": {"mean": -3.009, "standard_error": 0.005, "cells": 6}, "reuss_lower_bound_on_youngs_modulus_gpa": 79.093, "neighbours": {"Hf": {"O": {"number": 6.3, "median_distance_angstrom": 2.099}}, "Nb": {"O": {"number": 5.667, "median_distance_angstrom": 1.97}}, "O": {"Hf": {"number": 0.913, "median_distance_angstrom": 2.099}, "Nb": {"number": 1.478, "median_distance_angstrom": 1.97}, "Te": {"number": 0.123, "median_distance_angstrom": 1.931}}, "Te": {"O": {"number": 4.25, "median_distance_angstrom": 1.931}}}, "spectrum": {"note": "Near and below the gap it includes the defect states that so fast a quench leaves.", "photon_energy_ev": [3.2, 3.7, 4.2, 4.7, 5.2, 5.7, 6.2, 6.7, 7.2], "epsilon_2": [0.0, 0.0, 0.034, 0.583, 2.074, 4.12, 5.231, 5.568, 5.208]}, "notes_on_the_results": {"remarks": ["HSE06's highest filled and lowest empty levels at Γ, which may be a defect's, lie 4.30, 4.15, 4.16, 3.95 eV apart in the cells. It puts the six levels on each side of the gap 1.05 eV further apart, on average, than r²SCAN does.", "Tauc's line is fitted to the cells' mean r²SCAN spectrum of independent electrons, raised by that much, where α is 30,000 to 200,000 cm⁻¹. α first reaches 10,000 cm⁻¹ at 4.35 eV and 100,000 cm⁻¹ at 4.95 eV.", "The cells' own indices are 2.117, 2.178, 2.137, 2.204, and those cells' mean density is 5.929 g/cm³."]}, "run_times": ["melt and quench on the learned potential PET-MAD-S 1.6 (with VASP's single points, to correct its pressure), 6 runs (99 atoms): 5,097 to 6,618 s each on 4 vCPUs (AMD EPYC).", "r²SCAN+rVV10 relaxation in VASP, 6 runs (99 atoms): 490 to 840 s each on 16 vCPUs (AMD EPYC, Intel Xeon).", "r²SCAN response to a field in VASP, 4 runs (99 atoms): 1,260 to 3,443 s each on 16 vCPUs (AMD EPYC, Intel Xeon).", "r²SCAN+rVV10 force constants in VASP, 4 runs (99 atoms): 436 to 798 s each on 16 vCPUs (AMD EPYC, Intel Xeon).", "r²SCAN+rVV10 elastic constants in VASP, 6 runs (99 atoms): 1,507 to 2,490 s each on 16 vCPUs (AMD EPYC, Intel Xeon).", "HSE06 levels in VASP, 4 runs (99 atoms): 263 to 545 s each on 16 vCPUs (AMD EPYC, Intel Xeon).", "r²SCAN optical spectrum in VASP, 4 runs (99 atoms): 596 to 700 s each on 16 vCPUs (AMD EPYC, Intel Xeon).", "r²SCAN response to a field in VASP (again, by damped steps, as the Born charges had missed their sum rule) (99 atoms): 6,582 s on 16 vCPUs (AMD EPYC)."]}